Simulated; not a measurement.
{"formula": "Cu6InGa", "space_group": "Pmm2", "property": "Bader charges", "method": {"name": "r²SCAN, with Bader's analysis of the density", "program": "our DFT code", "known_error": "In our tests on over 100 crystals, our DFT code's and VASP's mean charges of an element differed by 0.01 e in the median, and by about 0.3 e at most, in perchlorates, where our DFT code's match a calculation with all the electrons."}, "notes": ["A Bader charge is not an oxidation state: in a salt it's usually smaller, and in an alloy it also counts how the atoms share the space.", "Our own script averages the atoms' charges, and gives any maximum of the density on a bond between two like atoms of a non-metal or metalloid to those atoms.", "Electrons between the atoms, as in an electride, count as an atom's unless the density has a maximum there."], "structure": {"cell": {"a": 4.249, "b": 5.402, "c": 4.529}, "sites": [["Cu", "1a", 0, 0, 0], ["Cu", "1d", 0.5, 0.5, 0.3733], ["Cu", "2g", 0, 0.2356, 0.5013], ["Cu", "2h", 0.5, 0.2345, 0.8353], ["In", "1b", 0, 0.5, -0.0011], ["Ga", "1c", 0.5, 0, 0.3365]], "relaxed_in": "r²SCAN", "starting_structure": "a calculated one from the Alexandria database"}, "values": {"mean_charges_e": {"Cu": -0.1, "In": 0.37, "Ga": 0.22}, "mean_basin_volumes_Å3": {"Cu": 12.5, "In": 15.9, "Ga": 13.3}}, "ground_state": {"method": "r²SCAN", "program": "our DFT code", "energy_above_hull_meV_per_atom": 28, "magnetic_order": "none"}, "run_times": {"this_property": ["Our DFT code, r²SCAN single point with Bader charges (8 atoms, 864 k-points): 80 s on 4 vCPUs (Intel Xeon)."]}}